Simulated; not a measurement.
{"formula": "V2Pd2Pt", "space_group": "Cmmm", "property": "magnetocrystalline anisotropy and orbital moments", "method": {"name": "r²SCAN with spin–orbit coupling, in the projected form, by second variation, summed by tetrahedra", "program": "dft", "known_error": "On 20 ferromagnetic metals in our tests, given their measured structures and orders, it had the measured easy direction for 16 and the anisotropy constant within a factor of two for 10, but another order can reverse its sign. r²SCAN has no unique form for spins that can tilt. On 60 random magnets with small cells, in the DFT code but with smearing, older PAW data and coarser k-meshes, the spin–orbit part in its multicollinear form, which we trust less, differed from the projected form's by a median of 21%, and had the other sign for 6. In the projected form, second variation came within 10% of self-consistent runs for 56 of the 58 of those that had both."}, "notes": ["In the calculated order, spins are opposed in all of the V–V pairs at 2.72 Å and in none at 3.84 Å. The real crystal's pattern can be another.", "With so heavy an element, second variation can be a third off a self-consistent result.", "The anisotropy is for 0 K, and includes the dipolar energy. We haven't tested the orbital moments against measurements.", "The remaining notes are on the crystal's structure and ground state.", "r²SCAN can give a metal moments that are too large, or that the real one lacks, and can choose the wrong order."], "structure": {"cell": {"a": 2.717, "b": 19.897, "c": 2.719}, "sites": [["V", "4i", 0, 0.097, 0], ["Pd", "4j", 0, 0.3106, 0.5], ["Pt", "2c", 0.5, 0, 0.5]], "relaxed_in": "r²SCAN", "starting_structure": "a calculated one from the Alexandria database"}, "values": {"anisotropy_constant_MJ_per_m3": 0.074, "anisotropy_energy_meV_per_magnetic_atom": 0.017, "easy_axis": "c", "hard_axis": "[1 −4 0]", "direction_is_clear_of_the_k_point_error": false, "orbital_moments_μB": {"spins along c": {"V": 0.004}, "spins along [1 0.01 0]": {"V": 0.005}}}, "ground_state": {"method": "r²SCAN", "program": "dft", "energy_above_hull_meV_per_atom": 90, "magnetic_order": "antiferromagnetic"}, "notes_on_the_results": {"notes": ["Spin–orbit coupling is added to the collinear state by second variation. In r²SCAN the spin moments within atomic spheres are V ±1.26 μB.", "The easiest direction comes out as c. Spins along [1 0.01 0] cost 0.0170 meV per magnetic atom more, and along [1 −4 0], the hardest, 0.0411. The barrier between the first two is K = 0.074 MJ/m³, to within about 0.057 from the k-points and how they are summed. K is too near its error, so which direction is easier isn't settled. The order has less symmetry than the crystal, and this is for the domain whose spins are reversed by the shortest step along [1 −1 0] and kept by that along [110].", "In meV per magnetic atom, the energy along [1 0.01 0] less that along c is made of +0.0168 from spin–orbit coupling in second variation with smearing, +0.0001 from removing the smearing and +0.0000 from the dipolar fields between the atoms (without a sample's shape). Half the change in each element's spin–orbit energy is V +0.0020, Pd +0.0071, Pt +0.0112. That splits what two elements cause together equally between them, and would add up to the first part if second order were exact.", "Orbital moments are means over a site's atoms, projected on orthogonalised (Löwdin) atomic orbitals, in second variation, and positive where parallel to the atom's spin.", "The dipolar part is summed over the spin density of the run without spin–orbit coupling. It leaves out each atom's field on itself, taking an atom to be all the points that lie nearest to it. With touching spheres as the atoms, it would be +0.0001 meV per magnetic atom, in place of +0.0000.", "In its projected form, r²SCAN sees the spin density only along the direction that is being tested, so a tilt of the spins away from that direction has no exchange field.", "The finest k-mesh has 2,400 points. The directions' energies are summed on it by tetrahedra, which have no smearing but converge more slowly with the k-mesh. The density, the spin and orbital moments and the elements' shares have a Gaussian smearing of 0.1 eV. The PAW data and the cutoff, of 627 eV, are the defaults of the DFT code."]}, "run_times": {"this_property": ["r²SCAN single point (10 atoms, 300 k-points, spin-polarised): 41 s on 8 vCPUs (Intel Xeon).", "NumPy and SciPy, dipolar sum over the spin density: 5 s on 8 vCPUs (Intel Xeon).", "r²SCAN single point with force-theorem magnetic anisotropy, continued from the converged state (10 atoms, 300 k-points, 2,400-point k-mesh for the non-self-consistent bands, spin-polarised): 9.3 min on 8 vCPUs (Intel Xeon).", "Together these used 81 vCPU-minutes."]}}